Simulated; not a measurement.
{"formula": "BaAl4Te7", "space_group": "Pc", "property": "relaxed structure and formation energy", "method": {"name": "r²SCAN+rVV10", "program": "our DFT code"}, "notes": ["The values with spin–orbit coupling rest on a further run, with no atom moved. All the others leave it out. In our tests on six compounds, our DFT code and VASP differed by 0.01 eV per atom on average in the coupling's effect on the formation energy.", "The hull is built from a list of measured and predicted phases of these elements, in the same method. Most of those were relaxed by a learned potential and then loosely by DFT, which in a few left the potential's cell as it was.", "A label such as Al1 counts that element's sites, in the structure's order.", "The formation energy is relative to bcc Ba, fcc Al and trigonal Te.", "The gap in r²SCAN+rVV10 is typically 20 to 30% too narrow, by our tests.", "With spin–orbit coupling a gap in r²SCAN+rVV10 is usually too narrow, so it needn't be nearer the real one than the gap without."], "caution": "Some of these results are doubtful; see the notes after them.", "values": {"formation_energy_eV_per_atom": -0.81, "energy_above_hull_meV_per_atom": 28, "cohesive_energy_eV_per_atom": 3.7, "band_gap_eV": 2.05, "gap_is_direct": true, "least_direct_gap_eV": 2.05, "density_g_per_cm3": 4.69, "volume_Å3_per_atom": 33.61, "magnetic_order": "none", "formation_energy_with_spin_orbit_eV_per_atom": -0.8, "band_gap_with_spin_orbit_eV": 1.87, "least_direct_gap_with_spin_orbit_eV": 1.87, "dimensions_of_bonding": 3, "is_polar": true, "nearest_neighbours_Å": {"Al–Te": 2.57, "Ba–Te": 3.59}, "neighbours": {"Ba": "8 Te at 3.59 to 4.10 Å [3 more Te at 4.54 to 4.66 Å]", "Al1, Al2, Al3 and Al4": "4 Te at 2.57 to 2.71 Å [AlTe₄ tetrahedron, angles 96 to 125°]", "Te1, Te3, Te4 and Te5": "2 Al at 2.57 to 2.61 Å (97 to 102° apart) and 1 Ba at 3.59 to 3.73 Å", "Te2 and Te6": "3 Al at 2.64 to 2.71 Å and 1 Ba at 4.07 to 4.10 Å", "Te7": "2 Al at 2.60 and 2.63 Å (100° apart) and 2 Ba at 3.84 and 4.04 Å"}, "shortest_distances_of_other_pairs_Å": {"Al–Al": 3.91}, "lowest_mixture_of_other_formulas": [{"formula": "BaAl2Te4", "space_group": "P4/nbm", "share_of_atoms": 0.583, "formation_energy_eV_per_atom": -1.061, "structure_is_from": "the Materials Project"}, {"formula": "Al2Te3", "space_group": "P2_1/c", "share_of_atoms": 0.417, "formation_energy_eV_per_atom": -0.526, "structure_is_from": "the Materials Project"}], "energy_above_that_mixture_meV_per_atom": 28}, "structure": {"cell": {"a": 8.322, "b": 7.109, "c": 15.962, "beta": 121.34}, "sites": [["Ba", "2a", 0, 0.1745, 0], ["Al", "2a", 0.0797, 0.3385, 0.3267], ["Al", "2a", 0.33, 0.1393, 0.8243], ["Al", "2a", 0.5588, 0.3281, 0.308], ["Al", "2a", 0.5788, 0.487, 0.0493], ["Te", "2a", 0.0012, 0.0114, 0.78], ["Te", "2a", 0.2392, 0.4859, 0.7427], ["Te", "2a", 0.2533, 0.3973, 0.5125], ["Te", "2a", 0.4503, 0.0096, 0.2171], ["Te", "2a", 0.5817, 0.1333, 0.0108], ["Te", "2a", 0.7528, 0.4773, 0.7466], ["Te", "2a", 0.7918, 0.3413, 0.4964]], "relaxed_in": "r²SCAN+rVV10", "before_relaxation": {"source": "a calculated one from the Open Quantum Materials Database", "space_group": "Pc", "cell": {"a": 8.385, "b": 7.215, "c": 16.232, "beta": 121.07}, "sites": [["Ba", "2a", 0, 0.1647, 0], ["Al", "2a", 0.0775, 0.349, 0.327], ["Al", "2a", 0.3308, 0.1295, 0.8271], ["Al", "2a", 0.5522, 0.3385, 0.3047], ["Al", "2a", 0.5754, 0.4731, 0.0464], ["Te", "2a", 0.0027, 0.0023, 0.7856], ["Te", "2a", 0.2358, 0.4721, 0.743], ["Te", "2a", 0.2475, 0.4157, 0.5108], ["Te", "2a", 0.4446, 0.0183, 0.2174], ["Te", "2a", 0.5863, 0.1208, 0.0112], ["Te", "2a", 0.7468, 0.4734, 0.7412], ["Te", "2a", 0.7844, 0.3516, 0.4915]]}}, "notes_on_the_results": {"notes": ["DFT reaches this structure both by itself and after a learned potential has taken the relaxation's first steps. No distortion of lower symmetry was looked for, except any that an order of spins or orbitals brings, so the crystal may be unstable against one.", "Through its 8 Te, Ba shares edges with 4 Al, and corners with 2 Ba and 10 Al. Through its 4 Te, each Al shares edges with 0 to 2 Ba, and corners with 1 to 4 Ba and 5 to 6 Al (Al–Te–Al 97 to 109°).", "Another structure of this formula, one built by analogy with a form of BaAl₄S₇, in space group Pmn2_1, lies 5 meV per atom above the crystal, which counts as a tie, and has nearly the same volume.", "No moments survive from a start with parallel spins.", "The band gap is direct, at Γ.", "Its band edges weren't searched for again with spin–orbit coupling, so its gap with that may be too wide."], "on_the_method": {"known_error": "On compounds with a large volume per atom in our tests, it missed measured formation enthalpies by 0.06 eV per atom and volumes by 1.7% on average. Its competing phases and elements may have used any of our builds. Put on one zero, their energies agreed within 0.13 meV per atom in nine of ten, but about one magnetic run in fifty ended in another state."}}, "run_times": {"relaxation_and_ground_state": ["The learned potential PET-MAD, first guess at the structure, which DFT may not use (24 atoms): 17 s on 4 vCPUs (AMD EPYC).", "Our DFT code, r²SCAN+rVV10 single point, 3 runs (24 atoms): from 19 s (18 k-points, spin-polarised) to 23 s (48 k-points) on 16 vCPUs (AMD EPYC), summing to 64 s.", "Our DFT code, r²SCAN+rVV10 single point (24 atoms, 8 k-points): 19 s on 4 vCPUs (AMD EPYC).", "Our DFT code, r²SCAN+rVV10 relaxation, 2 runs (24 atoms): 15 s (8 k-points, 5 steps) and 27 s (18 k-points, 8 steps) on 16 vCPUs (AMD EPYC).", "Our DFT code, r²SCAN+rVV10 single point with band energies, 2 runs (24 atoms, 18 k-points): 14 s (bands at 5 k-points) and 36 s (bands at 44 k-points) on 16 vCPUs (AMD EPYC).", "Our DFT code, r²SCAN+rVV10+SOC single point with band energies (24 atoms, 8 k-points, bands at 10 k-points): 44 s on 16 vCPUs (AMD EPYC).", "Together these used 56 vCPU-minutes."]}}